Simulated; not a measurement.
{"formula": "Cr2O3", "space_group": "R-3c", "property": "the electronic and static permittivities, Born charges and optical vibrations at Γ", "method": {"name": "the dielectric response, starting from the crystal as relaxed in PBE+D3", "program": "our DFT code", "run_in": "PBE+D3", "as_run": ["Our DFT code calculated the response to a field and the vibrations at Γ by perturbation theory in PBE+D3, for the relaxed crystal, in its magnetic order."], "by_quantity": ["birefringence: PBE+D3, of the electrons alone, at long wavelengths; in size", "refractive index: PBE+D3, of the electrons alone, at long wavelengths"], "in_general": "Perturbation theory gives the electronic permittivity and, except in most magnets, the Born charges. Where it can't take the ground state's functional, another stands in. Harmonic vibrations give the ions' part. Against measurements, r²SCAN's electronic permittivity was typically 5% off (HSE06's 2%), at worst 31% high or 66% low, and the top frequency 3%. Across 120 crystals, r²SCAN's static permittivity was typically 4% off below 20, and 21% above. Our DFT code gives the electrons' response and force constants. A repeat uses VASP. Our own scripts take slopes where runs give only forces or Berry phases, impose symmetry and sum rules, find the modes, and apply Gonze and Lee's formulas."}, "notes": ["Our DFT code calculated the response to a field and the vibrations at Γ by perturbation theory in PBE+D3, for the relaxed crystal, in its magnetic order."], "structure": {"cell": {"a": 4.905, "c": 13.749}, "sites": [["Cr", "12c", 0, 0, 0.155], ["O", "18e", 0.3129, 0, 0.25]], "relaxed_in": "PBE+D3", "starting_structure": "a measured one from the Crystallography Open Database"}, "values": {"electronic_permittivity": 10.07, "static_permittivity": 15.2, "refractive_index": 3.173, "birefringence": 0.122, "lowest_optical_vibration_at_Γ_in_cm⁻¹": 246, "highest_vibration_at_Γ_without_the_longitudinal_shift_in_cm⁻¹": 635, "highest_vibration_at_Γ_with_the_longitudinal_shift_in_cm⁻¹": 661}, "notes_on_the_results": {"notes": ["Electronic permittivity ε∞, with the ions held: 9.81 in the plane of a and b and 10.59 along c, with a mean of 10.07. Well below the gap and above the vibrations, the mean gives a refractive index of 3.173, and the birefringence is 0.122, with the higher index for a field along c.", "Born charges in e, as means over directions: Cr +3.04, O −2.03 (principal values −2.88, −2.36 and −0.84).", "Static permittivity, with the ions free and the cell held: 14.2 in the plane of a and b and 17.1 along c, with a mean of 15.2. Of the 5.10 that the ions add to the mean, 2.26 comes from the vibration at 502 cm⁻¹ (kinetic energy 80% O and 20% Cr), 1.51 from that at 519 cm⁻¹ (86% O and 14% Cr) and 0.65 from that at 383 cm⁻¹ (83% O and 17% Cr). The polar vibrations' mean frequency, weighted by what each adds and taken over inverse squares, is 494 cm⁻¹.", "Optical vibrations at Γ, without the longitudinal shift, run from 246 to 635 cm⁻¹, and number 27. The lowest one's kinetic energy is 87% Cr and 13% O, and the highest one's 99% O. With the field that a long polar wave brings, the highest frequency in any direction is 661 cm⁻¹, and that vibration's kinetic energy is 76% O and 24% Cr."]}, "run_times": {"this_calculation": ["Our DFT code, PBE+D3 DFPT Γ-point phonons, permittivity and Born charges with their ground state (10 atoms, 196 k-points, 256-point k-mesh for the field's response in a reduced basis, spin-polarised): 2.2 min on 16 vCPUs (Intel Xeon)."]}}